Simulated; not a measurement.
{"material": "Pm-3m ZrRu(110) on R-3c LaCuO₃(10-14)", "family": "joints between two conductors", "design": {"substrate": "LaCuO3", "film": "ZrRu", "fit": 1}, "method": "One abrupt interface between two stoichiometric slabs in vacuum, at 0 K, with the film strained to the substrate. Indices are on the axes of each space group's standard setting. Each crystal was relaxed beforehand in r²SCAN+rVV10 in VASP. The learned potential PET-MAD ranked its faces and endings, and with D3 chose the arrangement, and but for magnetic metals and some other magnets set the film's thinning and inner displacements and each slab's far face, which DFT holds as they are. r²SCAN+rVV10 in our DFT code (PAW, 480 eV, dipole correction) relaxed up to 6 Å on each side of the interface, and the same atoms of each slab alone, for up to three pairs of endings. The values are those of the pair with the highest work of separation less the cost of its two cuts, which is the potential's less what the bare slabs gain in DFT.", "check_against_measurements": {"summary": "The works were compared with published values for 30 pairs. The 6 pairs of solid elements, whose values rest on estimated surface energies, were 0.27 J/m² off (root mean square), but the 24 of a metal on a carbide, nitride or boride, mostly measured as liquid drops and then raised by 28% (the median by which the solid metals' calculated surface energies exceed their liquids' measured surface tensions), were 1.3 J/m² too high on average, and their differences hardly beat predicting none (1.15 against 1.26 J/m²). The work functions of 41 faces, nearly all of elements, were 0.31 eV off, and 0.11 eV too low on average. Works between other compounds, and the distance, are unchecked. About a fifth of the library was added after this comparison: most of its magnets, ordered alloys and semimetals, every crystal of over 24 atoms, and those with Pr, Nd or a noble gas.", "properties": {"work of separation": {"bar": "missed, with an error in a change of 1.18 J/m², against a bar of 0.45 and 1.44 for predicting no change", "least_change_taken_as_resolved": "1.45 J/m²"}, "contact potential": {"bar": "missed, with an error in a change of 0.41 eV, against a bar of 0.30 and 0.82 for predicting no change", "least_change_taken_as_resolved": "0.45 eV"}}}, "warnings": ["Nothing tests how far the two crystals would react in time, or whether this interface could be grown. Other faces, endings or oxygen contents can give very different values."], "caution": "Some of these results are doubtful; see the notes after them.", "substrate": {"formula": "LaCuO3", "space_group": "R-3c", "lattice_lengths_A": [5.47, 5.47, 13.144], "face": "(10-14)", "cells_in_the_ending": 1, "outer_planes_before_relaxing": "O₂, La₂Cu₂O₂ at 1.5 Å, O₄ at 2.8 Å (the cut goes through a plane of O₄, and leaves it partly filled, with O₂)", "on_the_relaxed_bare_face": "each element's outermost atom lies at a depth of 0.0 Å for O, 1.0 Å for Cu and 1.0 Å for La", "bare_work_function_eV": 5.97}, "film": {"formula": "ZrRu", "space_group": "Pm-3m", "lattice_lengths_A": [3.254, 3.254, 3.254], "face": "(110)", "cells_in_the_ending": 1, "outer_planes_before_relaxing": "ZrRu, ZrRu at 2.3 Å", "on_the_relaxed_bare_face": "each element's outermost atom lies at a depth of 0.0 Å for Zr and 0.3 Å for Ru", "note": "The lattice lengths are the unstrained crystal's, and the bare levels the strained film's.", "bare_work_function_eV": 4.34}, "fit": "3 cells of ZrRu(110) on 1 of LaCuO₃(10-14), with [1-11] along [1-210], in 42.0 Å² and 80 atoms; the film is strained by −3.0% and −3.6% in the plane and +2.9% along its normal", "values": {"work_of_separation_J_per_m2": 5.36, "shortest_distance_across_A": 1.99, "contact_potential_eV": -1.63}, "standard_errors": {}, "definitions": {"work_of_separation_J_per_m2": "The energy to part the interface into two relaxed slabs, with the film still strained.", "shortest_distance_across_A": "The shortest distance between an atom of the substrate and one of the film.", "contact_potential_eV": "The film's work function less the substrate's, on the bare faces that join."}, "search": ["the learned potential PET-MAD, with D3's dispersion, relaxed 30 placings of 2 pairs of endings, and has a work of separation of 5.65 J/m² for this one", "LaCuO₃ ends, before relaxing and in one cell of its face, in O₂, La₂Cu₂O₂ at 1.5 Å, O₄ at 2.8 Å (the cut goes through a plane of O₄, and leaves it partly filled, with O₂)", "ZrRu ends, before relaxing and in one cell of its face, in ZrRu, ZrRu at 2.3 Å"], "other_endings": ["in the same DFT with LaCuO₃ ending in O₂, La₂Cu₂O₂ at 1.2 Å, O₄ at 2.6 Å (the cut goes through a plane of O₄, and leaves it partly filled, with O₂), which ranks 0.36 J/m² behind: contact potential −1.60 eV and work of separation 4.89 J/m², with a bare work function of 5.94 eV for LaCuO₃ and Zr–O nearest across (its joined cell's furthest atom, of O, moved 2.13 Å; less sure, for a rearranged joined cell and the start of a reaction or of mixing)"], "bonding": "shortest distance across 1.99 Å (Ru–O, the film's atom first); contacts within 1.17 times their covalent radii and 0.7 Å of both atoms' shortest: Ru–O 9.5 per nm² at 1.99–2.29 Å, Zr–O 19.0 per nm² at 2.05–2.43 Å", "structure": {"cell_A": [[5.47, 0.0, 0.0], [0.0, 7.687, 0.0], [0.0, 0.0, 38.4]], "symbols": "O O La La Cu Cu O O O O O O La La Cu Cu O O O O O O La La Cu Cu O O O O O O La La Cu Cu O O O O O O La La Cu Cu O O O O Zr Ru Zr Ru Zr Ru Zr Ru Zr Ru Zr Ru Zr Ru Zr Ru Zr Ru Zr Ru Zr Ru Zr Ru Zr Ru Zr Ru Zr Ru", "substrate_atoms": 50, "positions_from_the_learned_potential_A": [[4.43, 3.68, 6.86], [4.43, 7.63, 6.91], [5.31, 5.65, 7.9], [5.38, 1.81, 7.96], [2.83, 3.72, 7.84], [2.81, 7.59, 7.84], [2.88, 5.66, 7.96], [2.45, 1.82, 7.9], [1.28, 7.43, 8.95], [4.1, 3.58, 9.4], [1.38, 3.9, 9.07], [4.01, 0.06, 9.5], [2.73, 1.82, 10.6], [2.7, 5.65, 10.52], [0.02, 7.6, 10.6], [0.0, 3.75, 10.62], [0.28, 1.84, 10.62], [5.24, 5.68, 10.56], [4.01, 3.59, 11.9], [1.5, 7.4, 11.77], [4.23, 0.11, 12.06], [1.24, 3.95, 12.06], [0.0, 5.72, 13.28], [0.0, 1.87, 13.28], [2.73, 3.79, 13.28], [2.73, 7.64, 13.28], [2.99, 5.72, 13.28], [2.48, 1.87, 13.28], [1.32, 7.43, 14.7], [4.15, 3.62, 14.56], [1.5, 4.01, 14.9], [4.01, 0.12, 14.71], [2.81, 1.95, 15.81], [2.77, 5.82, 15.81], [5.46, 7.63, 16.07], [0.01, 3.79, 16.07], [0.38, 1.88, 16.08], [5.27, 5.7, 16.13], [4.05, 3.62, 17.44], [1.27, 7.42, 18.09], [3.99, 0.11, 17.46], [1.31, 3.81, 18.44], [5.28, 5.64, 18.56], [5.45, 1.82, 18.45], [2.83, 3.57, 19.39], [2.77, 7.5, 19.12], [4.06, 7.11, 20.47], [4.29, 3.07, 20.4], [0.92, 5.43, 20.72], [0.65, 1.65, 20.77], [0.71, 3.63, 31.54], [3.44, 3.62, 31.24], [2.53, 2.34, 29.12], [1.62, 4.9, 29.09], [0.7, 3.62, 26.71], [3.44, 3.62, 26.71], [2.52, 2.35, 24.34], [1.6, 4.9, 24.32], [0.72, 3.58, 21.6], [3.38, 3.67, 22.19], [2.53, 6.19, 31.54], [5.27, 6.19, 31.24], [4.35, 4.91, 29.12], [3.44, 7.46, 29.09], [2.53, 6.19, 26.71], [5.26, 6.19, 26.71], [4.35, 4.91, 24.31], [3.46, 7.46, 24.38], [2.55, 6.21, 21.74], [5.24, 6.22, 22.25], [4.35, 1.07, 31.54], [1.62, 1.06, 31.24], [0.71, 7.47, 29.12], [5.26, 2.34, 29.09], [4.35, 1.06, 26.71], [1.62, 1.06, 26.71], [0.71, 7.45, 24.36], [5.25, 2.35, 24.3], [4.34, 1.09, 21.8], [1.74, 0.95, 22.3]], "relaxed_positions_A": [[4.43, 3.68, 6.86], [4.43, 7.63, 6.91], [5.31, 5.65, 7.9], [5.38, 1.81, 7.96], [2.83, 3.72, 7.84], [2.81, 7.59, 7.84], [2.88, 5.66, 7.96], [2.45, 1.82, 7.9], [1.28, 7.43, 8.95], [4.1, 3.58, 9.4], [1.38, 3.9, 9.07], [4.01, 0.06, 9.5], [2.73, 1.82, 10.6], [2.7, 5.65, 10.52], [0.02, 7.6, 10.6], [0.0, 3.75, 10.62], [0.28, 1.84, 10.62], [5.24, 5.68, 10.56], [4.01, 3.59, 11.9], [1.5, 7.4, 11.77], [4.23, 0.11, 12.06], [1.24, 3.95, 12.06], [0.0, 5.72, 13.28], [0.0, 1.87, 13.28], [2.73, 3.79, 13.28], [2.73, 7.64, 13.28], [2.99, 5.72, 13.28], [2.48, 1.87, 13.28], [1.33, 7.44, 14.71], [4.14, 3.63, 14.55], [1.5, 3.99, 14.92], [4.01, 0.11, 14.69], [2.79, 1.94, 15.8], [2.77, 5.81, 15.8], [5.45, 7.63, 16.09], [0.0, 3.8, 16.1], [0.32, 1.88, 16.07], [5.27, 5.7, 16.13], [3.99, 3.64, 17.45], [1.24, 7.43, 18.09], [3.96, 0.09, 17.46], [1.26, 3.8, 18.46], [5.27, 5.65, 18.57], [5.41, 1.81, 18.46], [2.81, 3.56, 19.36], [2.73, 7.46, 19.14], [4.05, 7.12, 20.48], [4.27, 3.09, 20.4], [0.91, 5.43, 20.75], [0.64, 1.66, 20.78], [0.68, 3.65, 31.52], [3.41, 3.64, 31.22], [2.5, 2.36, 29.1], [1.59, 4.92, 29.07], [0.67, 3.64, 26.69], [3.41, 3.64, 26.69], [2.49, 2.37, 24.31], [1.58, 4.93, 24.34], [0.71, 3.58, 21.61], [3.35, 3.7, 22.17], [2.5, 6.21, 31.52], [5.24, 6.2, 31.22], [4.32, 4.92, 29.1], [3.41, 7.48, 29.07], [2.5, 6.2, 26.69], [5.23, 6.2, 26.69], [4.33, 4.92, 24.3], [3.44, 7.47, 24.39], [2.53, 6.22, 21.79], [5.21, 6.23, 22.24], [4.32, 1.08, 31.52], [1.59, 1.08, 31.22], [0.68, 7.49, 29.1], [5.23, 2.36, 29.07], [4.32, 1.08, 26.69], [1.58, 1.08, 26.69], [0.68, 7.49, 24.35], [5.23, 2.37, 24.34], [4.32, 1.1, 21.81], [1.73, 0.94, 22.28]], "largest_force_eV_per_A": 0.038}, "notes_on_the_results": {"warnings": ["The joined cell has rearranged, moving an atom of O in LaCuO₃ by 2.9 Å, and another search could end elsewhere.", "The crystals have begun to react or mix, and the values include that. These atoms have lost at least half of their shortest bonds to their own crystal, and are bonded to the other: 2 O of LaCuO₃ (from Cu to Zr) and 2 O of LaCuO₃ (from Cu to Ru)."]}, "run_times": ["structure search with the learned potential PET-MAD and D3 (80 atoms): 200 s on 16 vCPUs (AMD EPYC).", "r²SCAN+rVV10 relaxation of a slab in our DFT code, 5 runs (30 to 80 atoms): 25 to 298 s each on 16 vCPUs (AMD EPYC, Intel Xeon).", "r²SCAN+rVV10 single point of a slab in our DFT code, 5 runs (30 to 80 atoms): 32 to 276 s each on 16 vCPUs (Intel Xeon)."]}